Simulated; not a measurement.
{"formula": "Ca2Cu3ZnSn4", "space_group": "P-4m2", "property": "optical response and colour of a metal", "method": {"name": "r²SCAN", "program": "dft", "known_error": "In our tests on 21 metals, its reflectance near 633 nm missed the measured one by 4 percentage points in the median, but by 19 to 28 in copper, TiN and AuAl₂, and in an earlier test by 38 in VN."}, "notes": ["The spectrum is that of independent particles, without local fields or spin–orbit coupling. The free electrons' damping isn't calculated, but taken as 0.1 eV. The transitions between bands are smeared by 0.1 eV, and their lifetimes, which would smooth peaks and dips, are left out.", "A reflectance is a flat surface's at normal incidence, and the colour is that of its mirror reflection in daylight. They and ε are means over polarisations. The film is free-standing and has that mean ε, and the sunlight is AM1.5G. The sphere is far smaller than the wavelength, and a value for a range is a mean over photon energy. The dip is the lowest clear local minimum from 390 to 750 nm, and its place is only rough.", "r²SCAN puts the filled d bands of Cu too high, so any transitions from them begin too low, in a true metal by some tenths of an eV.", "The lowest plasmon is taken as the first energy at which ε₁ rises through zero with an ε₂ under 2, or under 5 if that zero is sharp. The strongest peak of energy loss can lie far higher. Over 8 eV ε₁ often grazes zero, so the plasmon can be many eV wide, and another zero could have counted. Its energy hasn't been tested against measurement."], "values": {"unscreened_plasma_energy_of_free_electrons_eV": 5.15, "least_unscreened_plasma_energy_over_polarisations_eV": 4.07, "polarisation_of_plasmon_and_onset": "across c", "lowest_plasmon_eV": 12.81, "interband_onset_eV": null, "reflectance_percent": {"450 nm": 51, "550 nm": 44, "633 nm": 48, "650 nm": 49}, "permittivity_at_633_nm": {"ε1": 1.1, "ε2": 12}, "dip_in_reflectance": {"wavelength_nm": 580, "reflectance_percent": 44}, "interband_ε2": {"0.5 eV": 49, "0.75 eV": 26, "1 eV": 17, "1.25 eV": 13, "1.5 eV": 16, "2 eV": 12, "3 eV": 16, "5 eV": 5.7}, "colour_CIELAB": {"L*": 73, "a*": 2, "b*": -6, "C*": 6}, "sunlight_absorbed_by_an_opaque_piece_percent": 41, "daylight_through_a_10_nm_film_percent": 30, "width_of_hyperbolic_range_eV": 0.0, "absorption_of_a_small_sphere_in_water_um2_per_um3": {"400 to 700 nm": 15, "700 to 1350 nm": 8.2}, "mean_interband_ε2_from_800_to_2500_nm": 21}, "structure": {"cell": {"a": 4.375, "c": 11.171}, "sites": [["Ca", "2g", 0, 0.5, 0.2448], ["Cu", "1a", 0, 0, 0], ["Cu", "2g", 0, 0.5, 0.637], ["Zn", "1b", 0.5, 0.5, 0], ["Sn", "1c", 0.5, 0.5, 0.5], ["Sn", "1d", 0, 0, 0.5], ["Sn", "2g", 0, 0.5, 0.8633]], "relaxed_in": "r²SCAN", "starting_structure": "a calculated one from the Alexandria database"}, "ground_state": {"method": "r²SCAN", "program": "dft", "energy_above_hull_meV_per_atom": 36, "magnetic_order": "none"}, "notes_on_the_results": {"notes": ["The free electrons' plasma energy is 5.15 eV (5.6 across c and 4.1 along c). The plasmon is given for light polarised across c, where the crystal conducts best. That polarisation's ε₁ first rises through zero at 2.08 eV, but with an ε₂ of 11 that is too damped to count as a plasmon. The lowest zero that is sharp, or has little loss, is the plasmon at 12.81 eV.", "Up to 8 eV, the mean ε₂ of the transitions between bands has a local peak of 18 at 2.5 eV. For light polarised across c, the ε₂ of the transitions between bands is already over 1 at 0.3 eV, the lowest energy that is looked at, so no onset is given. A clear window, in which it stays under 1 just above the plasmon, is looked for only where the plasmon lies under 5 eV.", "At 633 nm, by axis, ε is −3.3 + 12i across c and 9.8 + 12i along c. Depending on the polarisation, it reflects 52% across c and 40% along c, a contrast of 12 points.", "Between 0.5 and 5 eV, a small sphere of it in water absorbs with its most prominent peak at 2.03 eV, where its cross-section for each volume is 15 μm² per μm³ and ε is −1.4 + 11i for the polarisation that absorbs most. By 5 eV that cross-section has risen further, to 93. The sphere's plasmon needs ε₁ near −3.5 and a small ε₂.", "From 1.53 eV to 2.08 eV, ε₁ is negative for one polarisation and positive for another, and that is the widest of several such stretches. But to count as hyperbolic it has to be larger in size than ε₂ in both, and no such range is 0.05 eV wide. Within that stretch it comes nearest at 1.68 eV, where ε is −8.8 + 16i across c and 4.4 + 7.1i along c."]}, "run_times": {"this_property": ["r²SCAN single point with independent-particle optics (10 atoms, 294 k-points, 147-point k-mesh for the optics, 145 bands, k·p interpolation between the k-points): 84 s on 4 vCPUs (AMD EPYC)."]}}